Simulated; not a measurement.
{"formula": "YSc2AgC", "space_group": "P4/mmm", "property": "orbital make-up of the electronic states", "method": {"name": "r²SCAN, with Löwdin's projections of the states", "program": "our DFT code", "known_error": "In our tests on 61 crystals, our DFT code and VASP agreed within 0.05 eV on a centre and 1 point on a share nine times in ten, but another choice of orbitals often changes a share by 10 to 60% of itself, and typically moves a centre by 0.1 eV, or by 0.3 for an early metal's d and 0.7 for a metal's p."}, "notes": ["Our DFT code projects the states on free atoms' orbitals, made orthogonal by Löwdin's method, and our own script averages over energy, so counts and shares are approximate.", "A shell's centre is the mean energy of the middle 80% of its filled states, over all its element's atoms, and its marks are the means around their 10% and 90% points. Its count includes its share of the bonds, so a formally empty shell has one too.", "Energies are from the Fermi level, and states are counted down to −12 eV, or −17 for Y 4d, Sc 3d and C 2p. A shell may have gaps between its marks, so its centre is a mean and needn't be a level. Weight in a distant band can pull a mark far out, and the centre too.", "Densities of states are of both spins, and are converged to about 5%, except beside narrow peaks and in dips. Those at the Fermi level are averaged over about 0.1 eV, so beside a steep edge they take in its tail.", "The rest of the states lies in shells that aren't named, such as most elements' outer s, or in no orbital, as between the atoms. Most metals' empty p shells aren't projected on, so their neighbours' counts and shares take in part of that weight.", "The d shells of Y and Sc are wide enough to take in part of the neighbours' states, so their weight in the filled states and at the Fermi level can be too high."], "values": {"filled_shells": {"Y 4d": {"electrons_per_atom": 2.1, "centre_eV": -1.99, "lower_mark_eV": null, "upper_mark_eV": -0.3}, "Sc 3d": {"electrons_per_atom": 1.7, "centre_eV": -1.79, "lower_mark_eV": null, "upper_mark_eV": -0.3}, "Ag 4d": {"electrons_per_atom": 9.7, "centre_eV": -4.82, "lower_mark_eV": -5.0, "upper_mark_eV": -4.6}, "C 2p": {"electrons_per_atom": 3.5, "centre_eV": -2.38, "lower_mark_eV": -3.8, "upper_mark_eV": -1.3}}, "states_at_the_fermi_level_per_eV_per_atom": 0.53, "mean_states_per_eV_per_atom_in_ranges_from_the_fermi_level": {"−1.5 to 0 eV": 0.6, "−0.3 to 0 eV": 0.57, "0 to 0.3 eV": 1.01, "0 to 1.5 eV": 0.75}, "shares_at_the_fermi_level_percent": {"Sc 3d": 40, "Y 4d": 29, "Ag 4d": 2, "C 2p": 2, "the rest": 27}, "states_at_the_fermi_level_per_eV_per_atom_of_its_element": {"Y 4d": 0.77, "Sc 3d": 0.53, "Ag 4d": 0.066, "C 2p": 0.056}}, "structure": {"cell": {"a": 4.474, "c": 5.001}, "sites": [["Y", "1a", 0, 0, 0], ["Sc", "2e", 0, 0.5, 0.5], ["Ag", "1c", 0.5, 0.5, 0], ["C", "1b", 0, 0, 0.5]], "relaxed_in": "r²SCAN", "starting_structure": "a calculated one from the Alexandria database"}, "ground_state": {"method": "r²SCAN", "program": "our DFT code", "energy_above_hull_meV_per_atom": 57, "magnetic_order": "none"}, "notes_on_the_results": {"notes": ["Part of Y 4d lies far down, among the s bands, which pull its lower mark down to −6.0 eV, so that isn't given as a value.", "Part of Sc 3d lies far down, among the s bands, which pull its lower mark down to −5.7 eV, so that isn't given as a value.", "Within 1.5 eV of the Fermi level the density of states, per eV and atom and averaged over about 0.1 eV, is highest (1.38) at +0.25 eV. It stays above half of that from +0.08 to +0.42 eV. Within 1.5 eV of the Fermi level it is lowest (0.40) at +0.55 eV."]}, "run_times": {"this_property": ["Our DFT code, r²SCAN single point with density of states (5 atoms, 448 k-points, 2,925-point k-mesh for the density of states): 18 s on 4 vCPUs (AMD EPYC)."]}}